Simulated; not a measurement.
{"formula": "SmEuCuS3", "space_group": "Pnma", "property": "Bader charges", "method": {"name": "r²SCAN, with Bader's analysis of the density", "program": "our DFT code", "known_error": "In our tests on ten compounds of lanthanides with 4f in the core, our DFT code's charge on the lanthanide was 0.03 to 0.08 e higher than VASP's, and no other element's differed by more."}, "notes": ["Sites are numbered by element in the order of the structure's list, and are given only where an element's atoms differ by 0.05 e or more.", "A Bader charge is not an oxidation state: in a salt it's usually smaller, and in an alloy it also counts how the atoms share the space.", "Our own script averages the atoms' charges, and gives any maximum of the density on a bond between two like atoms of a non-metal or metalloid to those atoms.", "The remaining notes are on the crystal's structure and ground state.", "Sm is calculated as trivalent, with its 4f electrons held in the core, so their moment and levels are left out. Its PAW file is pslibrary's, regenerated with an added f projector that was set by agreement with VASP.", "r²SCAN can make the volume of a compound of divalent Eu 5% too small. Sm's empty 4f level may really lie below the conduction band, and narrow the gap.", "r²SCAN puts europium's filled 4f states too high, so the real gap may be much wider than r²SCAN's.", "r²SCAN can choose the wrong magnetic order, or give one to a crystal that really has none."], "caution": "The crystal's structure or ground state is in some doubt; see the notes after the results.", "values": {"mean_charges_e": {"Sm": 1.89, "Eu": 1.53, "Cu": 0.39, "S": -1.27}, "charges_of_unlike_sites_e": {"S1": -1.31, "S2": -1.25, "S3": -1.25}, "mean_basin_volumes_Å3": {"Sm": 17.3, "Eu": 19.9, "Cu": 13.2, "S": 27.1}}, "structure": {"cell": {"a": 10.481, "b": 3.941, "c": 12.754}, "sites": [["Sm", "4c", 0.0206, 0.25, 0.2344], ["Eu", "4c", 0.2889, 0.25, 0.9985], ["Cu", "4c", 0.2295, 0.25, 0.725], ["S", "4c", 0.0491, 0.25, 0.6182], ["S", "4c", 0.263, 0.25, 0.3291], ["S", "4c", 0.3914, 0.25, 0.601]], "relaxed_in": "r²SCAN", "starting_structure": "a calculated one from the Materials Project"}, "ground_state": {"method": "r²SCAN", "program": "our DFT code", "energy_above_hull_meV_per_atom": 0, "magnetic_order_without_the_4f_moments_of_Sm": "antiferromagnetic", "kind_of_order_is_decided_in_this_method": false}, "notes_on_the_results": {"notes": ["The remaining notes are on the crystal's structure and ground state.", "Learned potentials relaxed some other structures of this formula and put them higher, and DFT didn't calculate them, so one may still be lower.", "The magnetic order is undecided, since the lowest states are too close to rank with confidence."]}, "run_times": {"this_property": ["Our DFT code, r²SCAN single point with Bader charges (24 atoms, 84 k-points, spin-polarised): 95 s on 16 vCPUs (AMD EPYC)."]}}